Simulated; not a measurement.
{"formula": "Ti2GaC", "space_group": "R3m", "property": "optical response and colour of a metal", "method": {"name": "r²SCAN", "program": "dft", "known_error": "In our tests on 21 metals, its reflectance near 633 nm missed the measured one by 4 percentage points in the median, but by 19 to 28 in copper, TiN and AuAl₂, and in an earlier test by 38 in VN."}, "notes": ["The spectrum is that of independent particles, without local fields or spin–orbit coupling. The free electrons' damping isn't calculated, but taken as 0.1 eV. The transitions between bands are smeared by 0.1 eV, and their lifetimes, which would smooth peaks and dips, are left out.", "A reflectance is a flat surface's at normal incidence, and the colour is that of its mirror reflection in daylight. They and ε are means over polarisations. The film is free-standing and has that mean ε, and the sunlight is AM1.5G. The sphere is far smaller than the wavelength, and a value for a range is a mean over photon energy.", "The lowest plasmon is taken as the first energy at which ε₁ rises through zero with an ε₂ under 2, or under 5 if that zero is sharp. The strongest peak of energy loss can lie far higher. Over 8 eV ε₁ often grazes zero, so the plasmon can be many eV wide, and another zero could have counted. Its energy hasn't been tested against measurement."], "caution": "The crystal's structure or ground state is in some doubt; see the notes after the results.", "values": {"unscreened_plasma_energy_of_free_electrons_eV": 3.76, "least_unscreened_plasma_energy_over_polarisations_eV": 1.44, "polarisation_of_plasmon_and_onset": "across c", "lowest_plasmon_eV": 16.24, "interband_onset_eV": null, "reflectance_percent": {"450 nm": 46, "550 nm": 46, "633 nm": 47, "650 nm": 47}, "permittivity_at_633_nm": {"ε1": 5.1, "ε2": 18}, "interband_ε2": {"0.5 eV": 51, "0.75 eV": 37, "1 eV": 26, "1.25 eV": 23, "1.5 eV": 17, "2 eV": 17, "3 eV": 15, "5 eV": 12}, "colour_CIELAB": {"L*": 74, "a*": 2, "b*": 0, "C*": 2}, "sunlight_absorbed_by_an_opaque_piece_percent": 48, "daylight_through_a_10_nm_film_percent": 27, "width_of_hyperbolic_range_eV": 0.03, "absorption_of_a_small_sphere_in_water_um2_per_um3": {"400 to 700 nm": 13, "700 to 1350 nm": 6.2}, "mean_interband_ε2_from_800_to_2500_nm": 30}, "structure": {"cell": {"a": 3.059, "c": 20.191}, "sites": [["Ti", "3a", 0, 0, 0], ["Ti", "3a", 0, 0, 0.22], ["Ga", "3a", 0, 0, 0.4434], ["C", "3a", 0, 0, 0.6112]], "relaxed_in": "r²SCAN", "starting_structure": "a calculated one from the Alexandria database"}, "ground_state": {"method": "r²SCAN", "program": "dft", "energy_above_hull_meV_per_atom": 34, "magnetic_order": "none"}, "notes_on_the_results": {"notes": ["The free electrons' plasma energy is 3.76 eV (4.5 across c and 1.4 along c). The plasmon is given for light polarised across c, where the crystal conducts best. That polarisation's ε₁ first rises through zero at 1.55 eV, but with an ε₂ of 14 that is too damped to count as a plasmon. The lowest zero that is sharp, or has little loss, is the plasmon at 16.24 eV.", "Up to 8 eV, the mean ε₂ of the transitions between bands has local peaks of 51 at 0.6 eV and 18 at 4.4 eV. For light polarised across c, the ε₂ of the transitions between bands is already over 1 at 0.3 eV, the lowest energy that is looked at, so no onset is given. A clear window, in which it stays under 1 just above the plasmon, is looked for only where the plasmon lies under 5 eV.", "At 633 nm, by axis, ε is 6.0 + 15i across c and 3.4 + 24i along c. Depending on the polarisation, it reflects 44% across c and 55% along c, a contrast of 11 points.", "Between 0.5 and 5 eV, a small sphere of it in water absorbs with its most prominent peak at 3.91 eV, where its cross-section for each volume is 27 μm² per μm³ and ε is 3.9 + 9.8i for the polarisation that absorbs most. By 5 eV that cross-section has risen further, to 47. The sphere's plasmon needs ε₁ near −3.5 and a small ε₂.", "From 0.3 eV, the lowest energy that is looked at, to 1.54 eV, ε₁ is negative for one polarisation and positive for another, and that is the widest of several such stretches. But to count as hyperbolic it has to be larger in size than ε₂ in both, and no such range is 0.05 eV wide. Within that stretch it comes nearest at 0.30 eV, where ε is −120 + 90i across c and 40 + 16i along c.", "The remaining notes are on the crystal's structure and ground state.", "The crystal lies 34 meV per atom above another structure of this formula, one from the Materials Project in space group P6_3/mmc."]}, "run_times": {"this_property": ["r²SCAN single point with independent-particle optics (4 atoms, 1,323 k-points, 28 empty bands, k·p interpolation between the k-points): 1.9 min on 4 vCPUs (AMD EPYC)."]}}